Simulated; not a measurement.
{"formula": "Li3PO4", "space_group": "Pmn2_1", "property": "point defect", "of": {"defect": "Mg on Li's site", "site": ["Li", "2a", 0, 0.1581, 0]}, "method": {"name": "HSE06 supercell at one k-point, with the atoms held where r²SCAN left them after a search in PBEsol, and corrected for its size", "program": "VASP 6.6.1, with our DFT code for the band gap and the permittivities, and pydefect 0.10.1 for the correction"}, "notes": ["Charges from +1 to −1 were calculated, in a supercell of 128 atoms whose images lie 11.4 Å apart. There, at one mean-value k-point, away from Γ, VASP relaxed twelve defect structures with PBEsol, and then, with r²SCAN, the best at each charge that the defect held. A relaxation stops, often at its first step in the second functional, once it is predicted to gain under 4 meV more in the first or 8 meV in the second, and that gain is counted. One that runs out of steps may have up to 50 meV left. The size correction (after Kumagai and Oba) uses a static permittivity of 5.0 to 5.7 by axis. Of two sites it is on the one that is lowest at a charge of +1, by 0.01 eV in PBEsol. Its other charges were started only there, and on another site its levels may differ.", "Only the nearest neighbours are listed, so longer bonds may be left out.", "The remaining notes are on the crystal's structure and ground state.", "The gap in r²SCAN is typically 20 to 30% too narrow, by our tests."], "caution": "Some of these results are doubtful; see the notes after them.", "structure": {"cell": {"a": 6.086, "b": 5.213, "c": 4.83}, "sites": [["Li", "2a", 0, 0.1581, 0], ["Li", "4b", 0.2473, 0.3272, 0.5009], ["P", "2a", 0, 0.8254, 0.509], ["O", "2a", 0, 0.1065, 0.4072], ["O", "2a", 0, 0.8198, 0.8285], ["O", "4b", 0.2082, 0.6865, 0.4026]], "relaxed_in": "r²SCAN", "starting_structure": "a measured one from the Crystallography Open Database"}, "values": {"host_band_gap_eV": 8.01, "stable_charges": [1, 0, -1], "transition_levels": [{"charges": "+1/0", "above_valence_band_eV": 7.04, "below_conduction_band_eV": 0.97}, {"charges": "0/-1", "above_valence_band_eV": 7.93, "below_conduction_band_eV": 0.08}]}, "ground_state": {"method": "r²SCAN", "program": "our DFT code", "energy_above_hull_meV_per_atom": 0, "magnetic_order": "none"}, "notes_on_the_results": {"notes": ["VASP then ran HSE06 on three of the defect's structures and on the perfect cell, with the atoms held. Those are the states that were stable in r²SCAN or might become so, and the hybrid hasn't tested any other charge. The valence-band top is the perfect cell's highest level, moved by r²SCAN's step from its k-point to the true top, and the gap of 8.0 eV is HSE06's by our DFT code.", "As the Fermi level rises through the gap, the defect's charge goes from +1 to 0, then −1. (+1/0) lies 7.04 eV above the valence-band top and 0.97 eV below the conduction-band bottom. (0/−1) lies 7.93 eV above the valence-band top and 0.08 eV below the conduction-band bottom.", "Counting from the valence-band top, the study from r²SCAN's energies, in the same gap, has (+1/0) at 6.99 eV; (0/−1) at 7.97 eV.", "At a charge of +1, it has 4 O at 1.98 Å, where Li had 4 O at 1.95 to 2.01 Å. At a charge of 0, with one unpaired electron, it has 4 O at 2.06 Å, where Li had 4 O at 1.95 to 2.01 Å, and lies 0.3 Å off the site. At a charge of −1, it has 4 O at 2.13 to 2.16 Å, where Li had 4 O at 1.95 to 2.01 Å, and lies 0.3 Å off the site.", "The level (0/−1) lies so near the conduction-band bottom that the charge −1 may not be stable. HSE06 often makes so wide a gap too narrow, by a few tenths of an eV or, in the widest, by over 2 eV, so levels may lie further from one edge or both than is given, and one just inside the true gap may be missed."], "on_the_method": {"known_error": "Twenty donors' levels were 0.13 eV from measured ones on average, but the eight deeper than 0.1 eV were 0.3 off and the worst 1.2."}}, "run_times": {"this_property": ["Our DFT code, r²SCAN single point (16 atoms, 72 k-points): 5 s on 4 vCPUs (AMD EPYC 9R45).", "Our DFT code, HSE06 single point with band energies (16 atoms, 36 k-points, bands at 4 k-points): 35 s on 16 vCPUs (AMD EPYC).", "Our DFT code, r²SCAN single point with band energies (16 atoms, 108 k-points, bands at 4 k-points): 9 s on 4 vCPUs (AMD EPYC).", "Our DFT code, r²SCAN DFPT Γ-point phonons, permittivity and Born charges with their ground state (16 atoms, 72 k-points, further k-points of its own for the field's response): 23 s on 16 vCPUs (AMD EPYC).", "pydefect, finite-size charge corrections, 13 runs: 1 to 3 s each on 4 vCPUs, summing to 25 s.", "Its runs, timed or not, include those on the perfect crystal, and the semilocal search for the defect's structures."]}}